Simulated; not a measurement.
{"formula": "Ni3Bi2Te2", "space_group": "C2/m", "property": "electric field gradients and quadrupole couplings", "method": {"name": "r²SCAN+rVV10", "program": "our DFT code", "known_error": "In our tests on 74 crystals, 83 quadrupole couplings of various elements lay typically 10% from the measured ones, and within 25% four times in five, though small ones can be far off."}, "notes": ["The gradients are for atoms at rest. Vzz is the tensor's principal value of largest size. A coupling is the size of eQVzz/h, for the isotope's tabulated quadrupole moment Q (Stone, IAEA, INDC(NDS)-0833, 2021, and for Bi arXiv:2503.19488). A site's number counts its element's sites in the structure's order. The gradients are calculated with harder PAW data than usual, which can change the gradients at elements other than Bi by about a tenth.", "Spin–orbit coupling is left out, which can move the gradients at and beside Bi and Te. In our tests it moved some heavy elements' by next to nothing, and Bi's in Bi₂Se₃ by over half."], "caution": "Some of these results are doubtful; see the notes after them.", "values": {"sites": {"Ni1": {"Vzz_1e21_V_per_m2": 3.81, "asymmetry": 0.98, "isotope": "61Ni", "quadrupole_coupling_size_MHz": 14.9, "highest_NQR_line_MHz": 8.59}, "Ni2": {"Vzz_1e21_V_per_m2": -3.01, "asymmetry": 0.92, "isotope": "61Ni", "quadrupole_coupling_size_MHz": 11.8, "highest_NQR_line_MHz": 6.66}, "Ni3": {"Vzz_1e21_V_per_m2": -2.11, "asymmetry": 0.62, "isotope": "61Ni", "quadrupole_coupling_size_MHz": 8.26, "highest_NQR_line_MHz": 4.39}, "Bi1": {"Vzz_1e21_V_per_m2": -71.6, "asymmetry": 0.18, "Vzz_axis": "towards a neighbouring Ni", "isotope": "209Bi", "quadrupole_coupling_size_MHz": 731, "highest_NQR_line_MHz": 121}, "Bi2": {"Vzz_1e21_V_per_m2": 17.0, "asymmetry": 0.23, "Vzz_axis": "along a (towards a neighbouring Ni)", "isotope": "209Bi", "quadrupole_coupling_size_MHz": 173, "highest_NQR_line_MHz": 28.8}, "Te": {"Vzz_1e21_V_per_m2": -10.2, "asymmetry": 0.37}}}, "structure": {"cell": {"a": 10.846, "b": 8.168, "c": 8.791, "beta": 127.65}, "sites": [["Ni", "4e", 0.25, 0.25, 0], ["Ni", "4g", 0, 0.2469, 0], ["Ni", "4i", 0.2009, 0, 0.1418], ["Bi", "4i", 0.0121, 0, 0.7774], ["Bi", "4i", 0.4696, 0, 0.1811], ["Te", "8j", 0.2229, 0.235, 0.6948]], "relaxed_in": "r²SCAN+rVV10", "starting_structure": "a guess, made by putting other elements into another crystal's structure, and relaxing or resizing it with learned potentials"}, "ground_state": {"method": "r²SCAN+rVV10", "program": "our DFT code", "energy_above_hull_meV_per_atom": 19, "magnetic_order": "none"}, "notes_on_the_results": {"notes": ["By Löwdin's projections, Bi1's p orbital along the axis of Vzz holds 1.23 electrons, and the two across it 0.97 each on average; Bi2's p orbital along the axis of Vzz holds 0.99 electrons, and the two across it 1.09 each on average. These counts move charge from anions to cations, so they compare only between sites with like neighbours, and to about 0.03 electron. In our tests such counts followed large changes of a gradient, but not always those of about 10%.", "The gradient at Ni1, Ni2 and Ni3 is less sure than the known error says. In our repeats of gradients over 0.3 × 10²¹ V/m² that passed our other checks, our DFT code's and VASP's sizes differed by over a quarter at 17 of 48 sites of Ni and 12 of 44 of Ir, against 4% of all others.", "At Ni1, Ni2, Ni3 and Te, a coarser mesh of k-points may change the gradient by up to a quarter, or by 0.04 × 10²¹ V/m² where it is small.", "Where the asymmetry is near 1, Vzz's sign and axis say little."]}, "run_times": {"this_property": ["Our DFT code, r²SCAN+rVV10 single point with electric field gradients, 2 runs (14 atoms, 800 eV cutoff): 62 s (288 k-points) and 99 s (576 k-points) on 16 vCPUs (AMD EPYC).", "Our DFT code, r²SCAN+rVV10 single point (14 atoms, 288 k-points): 39 s on 16 vCPUs (AMD EPYC).", "Together these used 53 vCPU-minutes."]}}